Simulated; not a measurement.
{"formula": "Cr2AlC", "space_group": "P6_3/mmc", "property": "dilute substitutional solute", "of": {"solute": "Ni"}, "method": {"name": "r²SCAN supercell, relaxed in a fixed cell and corrected for its strain", "program": "dft", "known_error": "In pure non-magnetic metals, plain r²SCAN missed 22 measured heats of solution by 0.13 eV on average and up to 0.5, 32 changes of volume by 0.6 Å³ and up to 3.8, with transition metals' the worst, and 18 bindings with a vacancy by 0.07 eV and up to 0.2, and all three heats at saturation were 0.3 to 0.7 eV too high; no compound was checked; no magnet was checked in this functional."}, "notes": ["Those differ slightly, which adds to the error of any difference between the runs, and can by itself fail a check.", "One atom of Ni took the place of one of Al or Cr or C in an antiferromagnetic supercell of 96 atoms that repeats every 9.9 Å, and the atoms were relaxed in the fixed cell. Each of three unlike sites was calculated.", "No site between the atoms was calculated. Each relaxation kept its starting symmetry, so a lower form with less would have been missed. Zero-point motion and the entropy of vibrations are left out.", "The remaining notes are on the crystal's structure and ground state.", "r²SCAN can give a metal moments that are too large, or that the real one lacks, and can choose the wrong order."], "caution": "The crystal's structure or ground state is in some doubt; see the notes after the results.", "structure": {"cell": {"a": 2.852, "c": 12.795}, "sites": [["Cr", "4f", "1/3", "2/3", 0.5857], ["Al", "2c", "1/3", "2/3", 0.25], ["C", "2a", 0, 0, 0]], "relaxed_in": "r²SCAN", "starting_structure": "a calculated one from the Materials Project"}, "values": {"replaces": "Al", "heat_of_solution_from_its_element_eV": 0.39, "chemical_potential_of_the_replaced_atom_for_that_heat_from_its_element_eV": -0.51, "heat_of_solution_at_saturation_eV": 1.23, "change_of_volume_Å3_per_solute_atom": -2.3, "solute_moment_μB": 0.4}, "ground_state": {"method": "r²SCAN", "program": "dft", "energy_above_hull_meV_per_atom": 0, "magnetic_order": "antiferromagnetic"}, "notes_on_the_results": {"notes": ["Its heat of solution on Al is 0.39 eV, counted from ferromagnetic fcc Ni (space group Fm-3m). That is for the growth of the host that favours the solute most, with a chemical potential, counted from the element at 0 K, of −0.51 eV for Al, in equilibrium with elemental Cr and solid Cr₃C₂ from the Materials Project. It would be 0.53 eV on Cr and 4.42 eV on C, in the growth that favours each. So those differences aren't site preferences. In a growth in which the host is poorest in Al, the Ni prefers the site of Al to that of Cr by 0.21 eV. In a growth in which the host is poorest in Cr, the Ni prefers the site of Al to that of Cr by 0.03 eV. In a growth in which the host is poorest in C, the Ni prefers the site of Al to that of Cr by 0.16 eV. At saturation the heat on Al is 1.23 eV, with chemical potentials, counted from the elements at 0 K, of −0.84 eV for Ni and −0.51 eV for Al, in equilibrium with elemental Cr, solid Cr₃C₂ from the Materials Project and solid Ni₃Al₄ from the Materials Project. The higher that is, the less dissolves.", "Relaxing moves the nearest atoms: 6 Cr by 0.01 Å outwards on average; 6 Al by 0.11 Å inwards on average. By the cell's stress and the host's bulk modulus, each atom of Ni would shrink the crystal by 2.3 Å³, or 21% of a mean atom's volume. The Ni has a moment of 0.37 μB. A real solute's may fluctuate or be screened, which this calculation can't show, and its size and heat depend on it. The cell has a net moment of 1.24 μB, along the solute's.", "The remaining notes are on the crystal's structure and ground state.", "In its magnetic order, a distortion strains the crystal by up to 0.2% and shifts atoms by up to 0.04 Å, which is averaged out in the structure that is given."]}, "run_times": {"this_property": ["Choice of a supercell: 2 s on 16 vCPUs (Intel Xeon).", "r²SCAN single point, 9 runs (spin-polarised): from 21 s (16 atoms, 864 k-points) to 11 min (96 atoms, 144 k-points) on 16 vCPUs (AMD EPYC), summing to 25 min.", "r²SCAN single point (96 atoms, 144 k-points, spin-polarised): 6.6 min on 32 vCPUs (AMD EPYC).", "r²SCAN relaxation in a fixed cell, 6 runs (96 atoms, 16 k-points, spin-polarised): from 2.0 min (5 steps) to 3.5 min (6 steps) on 16 vCPUs (AMD EPYC), summing to 16 min.", "r²SCAN single point, 2 runs (96 atoms, 16 k-points, spin-polarised): 5.7 to 7.3 min each on 16 vCPUs (AMD EPYC).", "Together these used 18 vCPU-hours.", "Its runs, timed or not, include those on the perfect crystal, but not any shared ones behind its elements' energies and its competing phases."]}}